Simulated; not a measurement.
{"material": "amorphous H₃₅Si₃₀N₂₅O₁₀ at 2.206 g/cm³", "nominal_atomic_percent": {"H": 35.0, "N": 25.0, "O": 10.0, "Si": 30.0}, "how_its_cells_were_made": "Learned potentials (NEPs) cooled 6 melts of about 132 atoms (starting temperature 3500 to 4000 K) at 7.6 to 35 K/ps, at the stated density. Of several coolings of each, the amorphous one of lowest energy was annealed by the learned potential PET-MAD. The amorphous ones were 6 from the NEP fitted to PBEsol. VASP, in r²SCAN+rVV10 without spin, then relaxed each glass's atoms at 0 K. Springs hindered gas molecules from forming while it was hot, and O from bonding to C or H. The density is an input. So fast a quench leaves far more dangling bonds than a real film has, and the composition may really crystallise or unmix.", "remarks": ["Some of these results are doubtful; see the notes after them."], "cell": "Number 5 of 6. One cell's values scatter about the glass's.", "atoms_in_the_cell": {"H": 45, "N": 33, "O": 13, "Si": 39}, "structure": {"method": "A learned potential's quench, last relaxed in r²SCAN+rVV10 by our DFT code.", "cubic_cell_side_angstrom": 11.088, "positions_angstrom": {"H": [[4.69, 3.19, 4.99], [7.49, 4.27, 3.88], [8.42, 6.08, 8.56], [10.18, 10.18, 6.36], [6.32, 4.59, 0.77], [6.51, 8.64, 2.1], [3.12, 3.88, 3.31], [10.96, 0.93, 3.27], [11.03, 6.36, 0.73], [9.42, 9.86, 3.3], [2.79, 5.13, 10.99], [6.06, 9.39, 4.0], [10.65, 8.78, 0.95], [8.09, 9.18, 0.47], [6.62, 2.32, 3.19], [0.66, 0.27, 1.05], [5.51, 5.03, 3.0], [0.94, 3.48, 3.23], [3.94, 4.93, 1.18], [4.18, 3.07, 10.38], [10.28, 8.22, 6.17], [8.74, 1.28, 2.66], [6.29, 7.39, 1.29], [11.09, 1.27, 5.73], [1.87, 5.23, 2.03], [9.82, 7.53, 9.89], [0.03, 4.42, 4.8], [4.69, 2.95, 1.67], [1.01, 7.41, 10.22], [9.93, 3.59, 0.52], [5.54, 5.95, 9.9], [9.31, 10.83, 1.03], [2.43, 2.75, 7.81], [6.29, 2.67, 10.15], [10.65, 1.14, 10.94], [7.12, 7.7, 10.28], [2.34, 2.67, 5.28], [8.82, 5.35, 10.88], [0.26, 5.89, 6.63], [9.25, 7.16, 2.09], [4.81, 5.0, 8.69], [8.17, 2.95, 0.54], [9.67, 3.02, 3.35], [10.33, 5.25, 2.97], [8.18, 6.9, 3.77]], "N": [[10.87, 5.19, 9.13], [2.26, 10.13, 10.05], [6.63, 0.02, 1.87], [10.28, 7.85, 5.2], [2.07, 6.37, 8.07], [10.28, 10.02, 9.71], [0.75, 7.41, 2.89], [10.81, 3.57, 1.01], [0.57, 8.69, 8.15], [2.96, 5.12, 5.61], [10.45, 3.5, 7.11], [1.4, 10.89, 1.58], [7.74, 8.46, 5.75], [8.89, 5.56, 5.78], [8.46, 9.55, 3.21], [5.37, 7.0, 1.18], [9.0, 1.1, 7.34], [8.56, 3.52, 9.08], [4.52, 8.4, 10.05], [8.19, 0.88, 10.02], [1.9, 4.94, 10.56], [7.85, 3.05, 6.15], [6.55, 1.04, 7.52], [7.43, 0.38, 4.79], [1.84, 7.7, 5.57], [3.19, 8.91, 7.57], [5.63, 9.7, 6.62], [7.62, 9.69, 8.51], [6.23, 7.32, 7.87], [4.56, 5.07, 7.71], [3.99, 0.78, 0.67], [2.03, 3.68, 7.82], [3.96, 9.59, 1.44]], "O": [[2.23, 0.66, 4.16], [0.55, 2.71, 9.72], [0.69, 0.33, 7.98], [4.43, 10.96, 8.69], [3.63, 9.6, 4.86], [6.3, 5.45, 5.68], [3.3, 6.76, 3.43], [2.75, 7.3, 0.91], [2.23, 2.73, 0.84], [0.63, 9.79, 4.07], [4.17, 0.76, 6.07], [4.63, 0.47, 3.38], [4.47, 7.27, 5.81]], "Si": [[3.05, 6.66, 5.0], [3.82, 2.45, 0.58], [7.38, 9.69, 4.58], [5.87, 7.35, 9.58], [3.68, 0.13, 4.63], [7.53, 9.61, 1.76], [10.71, 3.84, 2.7], [0.76, 10.13, 9.06], [10.48, 4.89, 6.03], [0.63, 8.2, 4.41], [7.6, 4.53, 5.31], [3.3, 3.65, 4.75], [1.17, 6.13, 9.57], [7.78, 0.22, 8.5], [4.91, 11.01, 1.85], [4.21, 8.92, 6.22], [5.49, 6.19, 6.85], [1.04, 0.03, 3.25], [2.88, 5.03, 7.36], [5.16, 0.14, 7.26], [2.14, 6.64, 2.26], [8.94, 2.91, 7.52], [10.61, 7.46, 1.62], [9.6, 0.13, 10.71], [8.74, 7.18, 5.1], [7.36, 1.05, 3.11], [9.17, 5.17, 9.45], [10.6, 0.42, 6.83], [4.17, 8.09, 0.66], [2.77, 10.62, 0.58], [9.84, 8.48, 8.64], [1.08, 3.51, 11.08], [3.64, 9.58, 9.11], [7.75, 2.53, 10.27], [1.79, 7.91, 7.34], [7.56, 1.36, 6.17], [5.31, 5.33, 1.57], [0.44, 3.72, 8.44], [7.0, 8.78, 7.27]]}}, "density": {"method": "It's an input.", "g_per_cm3": 2.21}, "pressure": {"method": "The static pressure at that density, in r²SCAN+rVV10 by our DFT code.", "known_error": "It was within 1.5 GPa of VASP's in 19 films. It depends on the quench, and isn't a prediction of a deposited film's stress.", "gpa": 2.2}, "thermal_conductivity": {"method": "Calculated by the harmonic theory of Allen and Feldman, in r²SCAN+rVV10 without spin, by our plane-wave PAW DFT code. That relaxed the cell's atoms again at its volume, to 0.003 eV/Å, and found its force constants by perturbation theory, at 500 eV and the k-point (¼, ¼, ¼). They were interpolated to 4×4×4 wavevectors, with the long-ranged forces of the Born charges. A mode's diffusivity sums its couplings to the others by the heat flux, and we gave that sum's delta function a Gaussian's standard deviation of 1.8 meV, which is four spacings of the lower half of the modes. The modes have Bose–Einstein statistics, and the structure is frozen at every temperature. Anharmonicity, the long free paths of sound waves, any electrons' heat and a film's interfaces are left out.", "known_error": "It failed its check, and can read far too low. For 17 films of silicon nitride, silicon and carbon at room temperature, it gave a median 0.7 of the measured value, and 0.4 to 1.0 for eight in ten. It told them apart no better than one constant does. Hydrogenated silicon came out at a third of the measured value, and a bulk diamond-like carbon at under a tenth. Three carbon films read 0.8 to 1.5 at room temperature, and 0.4 to 0.9 at 100 K.", "at_300_k_w_per_m_k": 0.703, "along_x_y_and_z_at_300_k_w_per_m_k": [0.686, 0.667, 0.756], "by_temperature_w_per_m_k": {"100 K": 0.324, "150 K": 0.461, "200 K": 0.561, "250 K": 0.64, "300 K": 0.703, "400 K": 0.794, "500 K": 0.853, "600 K": 0.892}}, "dielectric_response": {"method": "Perturbation theory in r²SCAN+rVV10 by our DFT code, on a shifted 2×2×2 mesh, with the ions' part from the harmonic modes at Γ. One soft mode can dominate that part in a cell.", "known_error": "These weren't checked against measurements, and defect levels in a quenched cell's gap can inflate them. In 16 cells the electronic constant was a median 7% above that of a method in VASP, and the static one 11%.", "electronic_dielectric_constant": 3.33, "static_dielectric_constant": 5.91, "mean_born_charges_e": {"H": -0.28, "N": -2.18, "O": -1.88, "Si": 2.8}}, "notes_on_the_results": {"remarks": ["The cells together hold free molecules, which a real film might lose: 1 H4Si."]}, "run_times": ["r²SCAN+rVV10 relaxation, perturbation theory with a field and Allen–Feldman sums in our DFT code (130 atoms): 1,007 s on 16 vCPUs (AMD EPYC)."]}